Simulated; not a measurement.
{"formula": "Ge3N4", "space_group": "Fd-3m", "property": "relaxed structure and ground state", "method": {"name": "LDA", "program": "dft", "in_general": "The crystal is relaxed with density functional theory in a plane-wave PAW code, using LDA, the local density approximation, with spin. DFT starts from a learned potential's guess (PET-MAD or PET-OMat) where that lies near the starting structure, and from the starting structure too where the guess goes far. A few collinear magnetic orders are tried wherever a moment survives, and the relaxation keeps the starting symmetry unless such an order lowers it. All this is at 0 K, for perfectly ordered crystals, without zero-point energy, spin–orbit coupling, a Hubbard U or long-range dispersion forces.", "caveats": ["Its PAW files were made for PBE, and in tests two programs' LDA formation energies typically differed by 0.01 eV per atom, and by 0.02 in oxides."]}, "structure": {"origin_choice": 2, "cell": {"a": 8.165}, "sites": [["Ge", "8a", 0.125, 0.125, 0.125], ["Ge", "16d", 0.5, 0.5, 0.5], ["N", "32e", 0.258, 0.258, 0.258]], "relaxed_in": "LDA", "starting_structure": "a calculated one from the Materials Project", "before_relaxation": {"space_group": "Fd-3m", "origin_choice": 2, "cell": {"a": 8.312}, "sites": [["Ge", "8a", 0.125, 0.125, 0.125], ["Ge", "16d", 0.5, 0.5, 0.5], ["N", "32e", 0.2582, 0.2582, 0.2582]]}}, "values": {"volume_Å3_per_atom": 9.72, "density_g_per_cm3": 6.69, "formation_energy_eV_per_atom": -0.293, "band_gap_eV": 2.15, "least_direct_gap_eV": 2.17, "magnetic_order": "none"}, "notes_on_the_results": {"notes": ["Relaxed Ge₃N₄: space group Fd-3m, 14 atoms in the primitive cell, 9.72 Å³ per atom, 6.69 g/cm³", "Neighbours: Ge1 has 4 N at 1.88 Å [GeN₄ tetrahedron]. Ge2 has 6 N at 1.98 Å [GeN₆ octahedron, angles 86 to 94°]. N has 4 Ge (1 at 1.88 and 3 at 1.98 Å). The shortest Ge–Ge distance is 2.89 Å.", "Formation energy: −0.293 eV per atom, from Ge (space group Fd-3m) and N₂ molecules.", "Magnetism: no moments survive from a start with parallel spins.", "Band gap (LDA): 2.15 eV, indirect, from a point near k = (0.56, 0.56, 0) to Γ. The least direct gap is 2.17 eV, at Γ. Here k is in the reciprocal axes of the conventional cell."]}, "run_times": {"this_calculation": ["LDA single point, 2 runs (14 atoms): 3 s (7×7×7 k-mesh) and 6 s (4×4×4 k-mesh, spin-polarised) on 4 vCPUs (AMD EPYC).", "LDA relaxation (14 atoms, 4×4×4 k-mesh, 5 steps): 22 s on 4 vCPUs (AMD EPYC).", "LDA single point with band energies, 2 runs (14 atoms, 4×4×4 k-mesh): 3 s (bands at 9 k-points) and 9 s (bands at 33 k-points) on 4 vCPUs (AMD EPYC).", "Together these used 2.9 vCPU-minutes."]}}